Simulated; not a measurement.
{"formula": "MgS", "space_group": "Pmmn", "property": "orbital make-up of the electronic states", "method": {"name": "r²SCAN, with Löwdin's projections of the states", "program": "our DFT code", "known_error": "In our tests on 61 crystals, our DFT code and VASP agreed within 0.05 eV on a centre and 1 point on a share nine times in ten, but another choice of orbitals often changes a share by 10 to 60% of itself, and typically moves a centre by 0.1 eV, or by 0.3 for an early metal's d and 0.7 for a metal's p."}, "notes": ["Our DFT code projects the states on free atoms' orbitals, made orthogonal by Löwdin's method, and our own script averages over energy, so counts and shares are approximate.", "A shell's centre is the mean energy of the middle 80% of its filled states, over all its element's atoms, and its marks are the means around their 10% and 90% points. Its count includes its share of the bonds, so a formally empty shell has one too.", "Energies are from the valence-band top, and states are counted down to −17 eV. A shell may have gaps between its marks, so its centre is a mean and needn't be a level. Weight in a distant band can pull a mark far out, and the centre too.", "The shares of the highest filled and the lowest empty state are means over any states that are degenerate with them. Those within 0.3 eV can differ, since a flatter band nearby can outweigh that state.", "The remaining notes are on the crystal's structure and ground state.", "The gap in r²SCAN is typically 20 to 30% too narrow, by our tests."], "caution": "Some of these results are doubtful; see the notes after them.", "values": {"filled_shells": {"S 3p": {"electrons_per_atom": 5.5, "centre_eV": -1.24, "lower_mark_eV": -2.7, "upper_mark_eV": -0.3}}, "shares_within_0.3_eV_of_the_valence_band_top_percent": {"S 3p": 98, "the rest": 2}, "shares_within_0.3_eV_of_the_conduction_band_bottom_percent": {"S 3p": 4, "the rest": 96}, "shares_of_the_highest_filled_state_percent": {"S 3p": 98, "the rest": 2}, "shares_of_the_lowest_empty_state_percent": {"S 3p": 1, "the rest": 99}}, "structure": {"origin_choice": 2, "cell": {"a": 4.044, "b": 12.424, "c": 5.827}, "sites": [["Mg", "2a", 0.25, 0.25, 0.0772], ["Mg", "4e", 0.25, 0.599, 0.4273], ["S", "2b", 0.25, 0.75, 0.1599], ["S", "4e", 0.25, 0.0948, 0.3333]], "relaxed_in": "r²SCAN", "starting_structure": "a calculated one from the Alexandria database"}, "ground_state": {"method": "r²SCAN", "program": "our DFT code", "energy_above_hull_meV_per_atom": 103, "magnetic_order": "none"}, "notes_on_the_results": {"notes": ["The rest of the states lies in shells that aren't named, such as most elements' outer s, or in no orbital, as between the atoms. At the conduction-band bottom it is so large that the named shells are a poor description. Most metals' empty p shells aren't projected on, so their neighbours' counts and shares take in part of that weight.", "The remaining notes are on the crystal's structure and ground state.", "The crystal lies 103 meV per atom above another structure of this formula, a measured one (COD 9008672) in space group Fm-3m."]}, "run_times": {"this_property": ["Our DFT code, r²SCAN single point with density of states (12 atoms, 90 k-points, 700-point k-mesh for the density of states): 29 s on 16 vCPUs (Intel Xeon)."]}}